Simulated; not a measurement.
{"formula": "Fe5O8", "space_group": "C2/m", "property": "magnetic ground state among collinear orders", "method": {"name": "r²SCAN", "program": "dft", "known_error": "On insulators without a U in our tests, it told rightly whether a magnet has a net moment or is an antiferromagnet in 124 of 135, missed measured ordered moments by 0.4 μB on average, and gave an order to 9 of 22 that really have none. Its competing phases and elements may have used any of our builds. Put on one zero, their energies agreed within 0.13 meV per atom in nine of ten, but about one magnetic run in fifty ended in another state."}, "notes": ["The moments are spins alone, and a site's is that within a sphere whose radius is about 0.4 of its atom's shortest bond.", "A label such as Fe1 counts that element's sites, in the structure's order."], "caution": "Some of these results are doubtful; see the notes after them.", "values": {"magnetic_order": "ferrimagnetic", "kind_of_order_is_decided_in_this_method": null, "net_moment_μB_per_formula_unit": 2.0, "magnetisation_T": 0.17, "site_moments_μB": {"Fe1": 1.55, "Fe2": -3.7, "Fe3": 3.59, "O1": -0.04, "O3": 0.07}, "list_of_orders_from_another_structure_or_filling": [{"order": "spins opposed in none of the Fe2–Fe2 pairs at 2.78 Å, all of the Fe1–Fe3 pairs at 2.85 Å, none of the Fe1–Fe2 pairs at 2.91 Å, none of the Fe3–Fe3 pairs at 3.08 Å and all of the Fe2–Fe3 pairs at 3.41 Å", "energy_meV_per_magnetic_atom": -327}, {"order": "an order that has the ground state's share of opposed spins among its nearest pairs (spins opposed in none of the Fe2–Fe2 pairs at 2.78 Å, none of the Fe1–Fe3 pairs at 2.85 Å, all of the Fe1–Fe2 pairs at 2.91 Å, none of the Fe3–Fe3 pairs at 3.08 Å and all of the Fe2–Fe3 pairs at 3.41 Å)", "energy_meV_per_magnetic_atom": -319}, {"order": "spins opposed in none of the Fe2–Fe2 pairs at 2.78 Å, none of the Fe1–Fe3 pairs at 2.85 Å, none of the Fe1–Fe2 pairs at 2.91 Å, all of the Fe3–Fe3 pairs at 3.08 Å and all of the Fe2–Fe3 pairs at 3.41 Å", "energy_meV_per_magnetic_atom": -289}, {"order": "spins opposed in all of the Fe2–Fe2 pairs at 2.78 Å, half of the Fe1–Fe3 pairs at 2.85 Å, half of the Fe1–Fe2 pairs at 2.91 Å, all of the Fe3–Fe3 pairs at 3.08 Å and half of the Fe2–Fe3 pairs at 3.41 Å", "energy_meV_per_magnetic_atom": -220}, {"order": "parallel spins", "energy_meV_per_magnetic_atom": 0}]}, "structure": {"cell": {"a": 9.519, "b": 5.724, "c": 5.011, "beta": 96.39}, "sites": [["Fe", "2a", 0, 0, 0], ["Fe", "4h", 0, 0.2559, 0.5], ["Fe", "4i", 0.2934, 0, 0.9318], ["O", "4i", 0.0977, 0, 0.3237], ["O", "4i", 0.3884, 0, 0.6369], ["O", "8j", 0.1256, 0.2264, 0.8602]], "relaxed_in": "r²SCAN", "starting_structure": "a guess, made by putting other elements into another crystal's structure, and relaxing or resizing it with learned potentials"}, "ground_state": {"method": "r²SCAN", "program": "dft", "energy_above_hull_meV_per_atom": 50}, "notes_on_the_results": {"notes": ["By their coarse meshes of k-points, the list's energies can be several meV off.", "The runs in the list of orders may have had another structure, spin state or filling of the orbitals than the ground state, so their energies needn't measure the coupling of its spins.", "The relaxed crystal is far from the starting structure.", "Another structure of this formula, one from the Materials Project in space group P4_332, lies 15 meV per atom below the crystal.", "Spins are parallel out to 2.85 Å, and opposed in all of the Fe1–Fe2 pairs at 2.90 Å and in none of the Fe2–Fe2 pairs at 2.93 Å.", "This is the lowest state found from 41 collinear starts and from another calculation's result. The list's distances and energies, per Fe, are from rougher runs with fewer k-points, on one structure close to the final one. With the two compared states relaxed and with the full k-points, this state lies 291 meV per Fe below parallel spins. The two may differ in their structure, moments or orbitals as well as their order, so that needn't be a coupling of the spins, and the lead may be smaller. The list leaves out further states. In the list, the state at 0 is a metal.", "Parallel spins end 59 meV per Fe lower from a later start than from an earlier one, which may come from another structure, other moments or another filling of the orbitals.", "Without a U, the gap in r²SCAN of a compound with moments on an open d shell can be several times too narrow.", "The search for the ground state also went on from the structure and moments of another calculation of this crystal, which had ended lower than its usual starts, and whose times aren't counted here. That calculation began from its own structure, in space group C2/m, which may have been a measured one.", "An antiferromagnet with a longer period may be lower."]}}